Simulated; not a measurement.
{"formula": "CaC2", "space_group": "I4/mmm", "property": "relaxed structure and ground state", "method": {"name": "vdW-DF-cx", "program": "VASP 6.6.1", "in_general": "The crystal is relaxed with density functional theory in VASP, a plane-wave PAW code, using vdW-DF-cx, a nonlocal van der Waals functional, with spin. DFT starts from a learned potential's guess (PET-MAD or PET-OMat) where that lies near the starting structure, and from the starting structure too where the guess goes far. A few collinear magnetic orders are tried wherever a moment survives, and the relaxation keeps the starting symmetry unless such an order lowers it. All this is at 0 K, for perfectly ordered crystals, without zero-point energy, spin–orbit coupling or a Hubbard U. VASP gives the energies, forces and stresses, and our own optimiser moves the atoms and the cell, with the stress corrected for the finite cutoff."}, "values": {"volume_Å3_per_atom": 15.52, "density_g_per_cm3": 2.29, "formation_energy_eV_per_atom": -0.052, "band_gap_eV": 1.18, "least_direct_gap_eV": 2.26, "magnetic_order": "none"}, "structure": {"cell": {"a": 3.827, "c": 6.361}, "sites": [["Ca", "2a", 0, 0, 0], ["C", "4e", 0, 0, 0.4008]], "relaxed_in": "vdW-DF-cx", "starting_structure": "a calculated one from the Materials Project", "before_relaxation": {"space_group": "I4/mmm", "cell": {"a": 3.869, "c": 6.404}, "sites": [["Ca", "2a", 0, 0, 0], ["C", "4e", 0, 0, 0.4021]]}}, "notes_on_the_results": {"notes": ["Relaxed CaC₂: space group I4/mmm, 3 atoms in the primitive cell, 15.52 Å³ per atom, 2.29 g/cm³", "Neighbours: Ca has 10 C (2 at 2.55 and 8 at 2.78 Å). C has 1 C at 1.26 Å and 5 Ca (1 at 2.55 and 4 at 2.78 Å). The shortest Ca–Ca distance is 3.83 Å.", "Formation energy: −0.052 eV per atom, from fcc Ca (space group Fm-3m) and graphite (space group P6_3/mmc).", "Magnetism: no moments survive from a start with parallel spins.", "Band gap (vdW-DF-cx): 1.18 eV, indirect, from a point near k = (0, 0, 0.92) to the zone-boundary point k = (0.5, 0.5, 0). The least direct gap is 2.26 eV, at the zone-boundary point k = (0.5, 0.5, 0). Here k is in the reciprocal axes of the conventional cell."]}, "run_times": {"this_calculation": ["VASP, vdW-DF-cx single point, 2 runs (3 atoms): 15 s (432 k-points) and 23 s (5×5×5 k-mesh, spin-polarised, light settings) on 16 vCPUs.", "The learned potential PET-OMat, finite-difference Hessian to precondition DFT's relaxation (3 atoms): 10 s on 4 vCPUs (AMD EPYC).", "VASP, vdW-DF-cx relaxation (3 atoms, 5×5×5 k-mesh, 4 steps): 29 s on 16 vCPUs (Intel Xeon).", "VASP, vdW-DF-cx single point with band energies (3 atoms, 200 k-points, bands at 121 k-points): 21 s on 16 vCPUs (Intel Xeon).", "Together these used 24 vCPU-minutes."]}}